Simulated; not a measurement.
{"material": "amorphous Zr₀.₆Ba₀.₄O₁.₁₆N₀.₂₉ on GaN", "family": "amorphous insulators on GaN and silicon carbide", "design": {"channel": "GaN", "host": "Zr", "guest": "Ba", "share": 0.4, "nitrogen": 0.2}, "what": "one periodic stack of amorphous Zr₀.₆Ba₀.₄O₁.₁₆N₀.₂₉ and GaN(0001), with two interfaces", "formula": "Ba17Ga120Zr25H18N134O55", "method": "Quenched from the melt with the learned potential PET-MAD, and partly relaxed in r²SCAN with the channel's inner planes held. The barriers use this stack's line-up, HSE06 edges for the channel, and dielectric-dependent PBE0 edges for the vibrating glass. The channel is two mirrored halves, whose backs are capped with hydrogen and face each other across a gap.", "check_against_measurements": {"summary": "Barriers for holes were compared with 18 photoemission values from three groups, mostly of simple oxides on GaN. A change of insulator within one group's values was 0.63 eV off, against 1.03 eV for predicting no change, but among the metal oxides alone it was hardly better than predicting no change. Barriers for electrons failed the same check (1.6 eV off, no better than no change), and oxynitrides, the interface's own dipole and the other properties are unchecked.", "properties": {"barrier for holes": {"bar": "missed, with an error in a change of 0.63 eV, where 0.5 was allowed and predicting no change gives 1.03", "least_change_taken_as_resolved": "0.65 eV"}}, "failed": {"barrier for electrons": "an error in a change of 1.63 eV, against a bar of 0.50 and 1.60 for predicting no change"}}, "known_limit": "Against 12 measured cases on GaN and SiC, ten of this method's conduction edges were within about 0.8 eV, as often high as low. MgO's was about 3 eV too low, and that of an oxide of Al and Ti 1.5 eV too high. So a change in the barrier for electrons between insulators was no better than predicting none.", "caveats": ["By our own rule, a cell is partly crystallised if its cations' strongest Bragg peak is over half a perfect crystal's. Glassy ones have 0.15 to 0.4 of it, and some lie between.", "The hybrid's gaps of these glasses can miss those of real films by about 2 eV either way. Silica's is 9.9 eV against a measured 8.9 (Afanas'ev and Stesmans, 2000), and MgO's barriers on GaN are 2.3 eV for holes and 0.1 for electrons, against a measured 1.2 and 2.8 (Supardan and colleagues, 2019)."], "against_photoemission": "This very pair wasn't compared. In the check's ZrO₂ on GaN, the insulator's conduction edge over the channel's valence edge is 0.32 eV below one group's measured value, and the barrier for holes is 0.75 eV above one group's measured value. Nitrogen moves the valence edge, and this design may miss by another amount.", "quench_ps": 13.8, "partly_crystallised": false, "strongest_bragg_peak_of_the_cations": 0.458, "barriers_ev": {"electrons": 0.753, "holes": 0.313}, "r2scan_gap_at_one_k_point_ev": 1.812, "largest_force_left_ev_angstrom": 0.105, "structure_from_learned_potential": {"lattice_angstrom": [[9.567, 5.524, 0.0], [-9.567, 5.524, 0.0], [0.0, 0.0, 49.513]], "sites_fractional": [["Ga", 0.0023, 0.5002, 0.5674], ["Ga", 0.175, 0.8392, 0.5661], ["Ga", 0.0002, 0.0248, 0.5641], ["Ga", 0.1491, 0.3197, 0.5664], ["Ga", 0.3417, 0.6721, 0.5679], ["Ga", 0.3315, 0.1676, 0.57], ["Ga", 0.501, 0.4998, 0.5678], ["Ga", 0.669, 0.8345, 0.5654], ["Ga", 0.5079, 0.0056, 0.5654], ["Ga", 0.6733, 0.3363, 0.5686], ["Ga", 0.8377, 0.6724, 0.5668], ["Ga", 0.8472, 0.1696, 0.5647], ["N", 0.1708, 0.6689, 0.5543], ["N", 0.34, 0.0072, 0.5543], ["N", 0.175, 0.1723, 0.5518], ["N", 0.3282, 0.4948, 0.5567], ["N", 0.503, 0.8344, 0.5531], ["N", 0.5024, 0.3329, 0.556], ["N", 0.6669, 0.6656, 0.5539], ["N", 0.8275, 0.9973, 0.5509], ["N", 0.6779, 0.1738, 0.5539], ["N", 0.8385, 0.5066, 0.5543], ["N", 0.0045, 0.8473, 0.5561], ["N", 0.0014, 0.3416, 0.551], ["Ga", 0.167, 0.666, 0.5147], ["Ga", 0.3343, 0.0019, 0.5146], ["Ga", 0.1689, 0.1678, 0.5133], ["Ga", 0.3322, 0.499, 0.5153], ["Ga", 0.5001, 0.8332, 0.514], ["Ga", 0.5001, 0.3326, 0.5155], ["Ga", 0.6666, 0.6661, 0.5143], ["Ga", 0.8321, 0.9994, 0.5125], ["Ga", 0.6687, 0.1685, 0.5144], ["Ga", 0.834, 0.5002, 0.5147], ["Ga", 0.0006, 0.8351, 0.5149], ["Ga", 0.0004, 0.3349, 0.5129], ["N", 0.0, 0.5, 0.5013], ["N", 0.1667, 0.8333, 0.5013], ["N", 0.0, 0.0, 0.5013], ["N", 0.1667, 0.3333, 0.5013], ["N", 0.3333, 0.6667, 0.5013], ["N", 0.3333, 0.1667, 0.5013], ["N", 0.5, 0.5, 0.5013], ["N", 0.6667, 0.8333, 0.5013], ["N", 0.5, 0.0, 0.5013], ["N", 0.6667, 0.3333, 0.5013], ["N", 0.8333, 0.6667, 0.5013], ["N", 0.8333, 0.1667, 0.5013], ["Ga", 0.0, 0.5, 0.4618], ["Ga", 0.1667, 0.8333, 0.4618], ["Ga", 0.0, 0.0, 0.4618], ["Ga", 0.1667, 0.3333, 0.4618], ["Ga", 0.3333, 0.6667, 0.4618], ["Ga", 0.3333, 0.1667, 0.4618], ["Ga", 0.5, 0.5, 0.4618], ["Ga", 0.6667, 0.8333, 0.4618], ["Ga", 0.5, 0.0, 0.4618], ["Ga", 0.6667, 0.3333, 0.4618], ["Ga", 0.8333, 0.6667, 0.4618], ["Ga", 0.8333, 0.1667, 0.4618], ["N", 0.1667, 0.6667, 0.4488], ["N", 0.3333, 1.0, 0.4488], ["N", 0.1667, 0.1667, 0.4488], ["N", 0.3333, 0.5, 0.4488], ["N", 0.5, 0.8333, 0.4488], ["N", 0.5, 0.3333, 0.4488], ["N", 0.6667, 0.6667, 0.4488], ["N", 0.8333, 1.0, 0.4488], ["N", 0.6667, 0.1667, 0.4488], ["N", 0.8333, 0.5, 0.4488], ["N", 0.0, 0.8333, 0.4488], ["N", 1.0, 0.3333, 0.4488], ["Ga", 0.1667, 0.6667, 0.4093], ["Ga", 0.3333, 1.0, 0.4093], ["Ga", 0.1667, 0.1667, 0.4093], ["Ga", 0.3333, 0.5, 0.4093], ["Ga", 0.5, 0.8333, 0.4093], ["Ga", 0.5, 0.3333, 0.4093], ["Ga", 0.6667, 0.6667, 0.4093], ["Ga", 0.8333, 1.0, 0.4093], ["Ga", 0.6667, 0.1667, 0.4093], ["Ga", 0.8333, 0.5, 0.4093], ["Ga", 0.0, 0.8333, 0.4093], ["Ga", 1.0, 0.3333, 0.4093], ["N", 0.0, 0.5, 0.3964], ["N", 0.1667, 0.8333, 0.3964], ["N", 0.0, 0.0, 0.3964], ["N", 0.1667, 0.3333, 0.3964], ["N", 0.3333, 0.6667, 0.3964], ["N", 0.3333, 0.1667, 0.3964], ["N", 0.5, 0.5, 0.3964], ["N", 0.6667, 0.8333, 0.3964], ["N", 0.5, 0.0, 0.3964], ["N", 0.6667, 0.3333, 0.3964], ["N", 0.8333, 0.6667, 0.3964], ["N", 0.8333, 0.1667, 0.3964], ["Ga", 0.0, 0.5, 0.3569], ["Ga", 0.1667, 0.8333, 0.3569], ["Ga", 0.0, 0.0, 0.3569], ["Ga", 0.1667, 0.3333, 0.3569], ["Ga", 0.3333, 0.6667, 0.3569], ["Ga", 0.3333, 0.1667, 0.3569], ["Ga", 0.5, 0.5, 0.3569], ["Ga", 0.6667, 0.8333, 0.3569], ["Ga", 0.5, 0.0, 0.3569], ["Ga", 0.6667, 0.3333, 0.3569], ["Ga", 0.8333, 0.6667, 0.3569], ["Ga", 0.8333, 0.1667, 0.3569], ["N", 0.1667, 0.6667, 0.3439], ["N", 0.3333, 1.0, 0.3439], ["N", 0.1667, 0.1667, 0.3439], ["N", 0.3333, 0.5, 0.3439], ["N", 0.5, 0.8333, 0.3439], ["N", 0.5, 0.3333, 0.3439], ["N", 0.6667, 0.6667, 0.3439], ["N", 0.8333, 1.0, 0.3439], ["N", 0.6667, 0.1667, 0.3439], ["N", 0.8333, 0.5, 0.3439], ["N", 0.0, 0.8333, 0.3439], ["N", 1.0, 0.3333, 0.3439], ["H", 0.3333, 1.0, 0.3233], ["H", 0.1667, 0.1667, 0.3233], ["H", 0.3333, 0.5, 0.3233], ["H", 0.5, 0.8333, 0.3233], ["H", 0.6667, 0.6667, 0.3233], ["H", 0.6667, 0.1667, 0.3233], ["H", 0.8333, 0.5, 0.3233], ["H", 0.0, 0.8333, 0.3233], ["H", 1.0, 0.3333, 0.3233], ["Ga", 0.9821, 0.4878, 0.9994], ["Ga", 0.1584, 0.8396, 0.9992], ["Ga", 0.004, 0.9985, 0.0088], ["Ga", 0.1662, 0.3382, 0.9977], ["Ga", 0.3273, 0.668, 0.9979], ["Ga", 0.3506, 0.1536, 0.999], ["Ga", 0.496, 0.5005, 0.9981], ["Ga", 0.667, 0.8333, 0.9991], ["Ga", 0.4958, 0.0136, 0.0026], ["Ga", 0.6975, 0.3415, 0.9988], ["Ga", 0.8201, 0.6595, 0.0014], ["Ga", 0.8388, 0.1656, 0.9994], ["N", 0.1558, 0.6639, 0.0098], ["N", 0.3224, 0.9889, 0.0166], ["N", 0.1771, 0.1693, 0.0094], ["N", 0.3316, 0.5019, 0.0121], ["N", 0.4987, 0.8399, 0.0104], ["N", 0.5101, 0.3353, 0.0092], ["N", 0.6566, 0.6651, 0.0134], ["N", 0.834, 0.9973, 0.0138], ["N", 0.6741, 0.1672, 0.0135], ["N", 0.8342, 0.5081, 0.0165], ["N", 0.9885, 0.8251, 0.0148], ["N", 0.0023, 0.3317, 0.0133], ["Ga", 0.1646, 0.6659, 0.0509], ["Ga", 0.3315, 0.9985, 0.0543], ["Ga", 0.1711, 0.1706, 0.0523], ["Ga", 0.3337, 0.5009, 0.0516], ["Ga", 0.4994, 0.8337, 0.0514], ["Ga", 0.503, 0.335, 0.0509], ["Ga", 0.6653, 0.6662, 0.0524], ["Ga", 0.8308, 0.9996, 0.0533], ["Ga", 0.6684, 0.1677, 0.0527], ["Ga", 0.8335, 0.5006, 0.054], ["Ga", 0.9987, 0.8294, 0.0538], ["Ga", 0.0005, 0.3335, 0.0523], ["N", 0.0, 0.5, 0.0654], ["N", 0.1667, 0.8333, 0.0654], ["N", 0.0, 0.0, 0.0654], ["N", 0.1667, 0.3333, 0.0654], ["N", 0.3333, 0.6667, 0.0654], ["N", 0.3333, 0.1667, 0.0654], ["N", 0.5, 0.5, 0.0654], ["N", 0.6667, 0.8333, 0.0654], ["N", 0.5, 0.0, 0.0654], ["N", 0.6667, 0.3333, 0.0654], ["N", 0.8333, 0.6667, 0.0654], ["N", 0.8333, 0.1667, 0.0654], ["Ga", 0.0, 0.5, 0.1049], ["Ga", 0.1667, 0.8333, 0.1049], ["Ga", 0.0, 0.0, 0.1049], ["Ga", 0.1667, 0.3333, 0.1049], ["Ga", 0.3333, 0.6667, 0.1049], ["Ga", 0.3333, 0.1667, 0.1049], ["Ga", 0.5, 0.5, 0.1049], ["Ga", 0.6667, 0.8333, 0.1049], ["Ga", 0.5, 0.0, 0.1049], ["Ga", 0.6667, 0.3333, 0.1049], ["Ga", 0.8333, 0.6667, 0.1049], ["Ga", 0.8333, 0.1667, 0.1049], ["N", 0.1667, 0.6667, 0.1178], ["N", 0.3333, 1.0, 0.1178], ["N", 0.1667, 0.1667, 0.1178], ["N", 0.3333, 0.5, 0.1178], ["N", 0.5, 0.8333, 0.1178], ["N", 0.5, 0.3333, 0.1178], ["N", 0.6667, 0.6667, 0.1178], ["N", 0.8333, 1.0, 0.1178], ["N", 0.6667, 0.1667, 0.1178], ["N", 0.8333, 0.5, 0.1178], ["N", 0.0, 0.8333, 0.1178], ["N", 1.0, 0.3333, 0.1178], ["Ga", 0.1667, 0.6667, 0.1574], ["Ga", 0.3333, 1.0, 0.1574], ["Ga", 0.1667, 0.1667, 0.1574], ["Ga", 0.3333, 0.5, 0.1574], ["Ga", 0.5, 0.8333, 0.1574], ["Ga", 0.5, 0.3333, 0.1574], ["Ga", 0.6667, 0.6667, 0.1574], ["Ga", 0.8333, 1.0, 0.1574], ["Ga", 0.6667, 0.1667, 0.1574], ["Ga", 0.8333, 0.5, 0.1574], ["Ga", 0.0, 0.8333, 0.1574], ["Ga", 1.0, 0.3333, 0.1574], ["N", 0.0, 0.5, 0.1703], ["N", 0.1667, 0.8333, 0.1703], ["N", 0.0, 0.0, 0.1703], ["N", 0.1667, 0.3333, 0.1703], ["N", 0.3333, 0.6667, 0.1703], ["N", 0.3333, 0.1667, 0.1703], ["N", 0.5, 0.5, 0.1703], ["N", 0.6667, 0.8333, 0.1703], ["N", 0.5, 0.0, 0.1703], ["N", 0.6667, 0.3333, 0.1703], ["N", 0.8333, 0.6667, 0.1703], ["N", 0.8333, 0.1667, 0.1703], ["Ga", 0.0, 0.5, 0.2098], ["Ga", 0.1667, 0.8333, 0.2098], ["Ga", 0.0, 0.0, 0.2098], ["Ga", 0.1667, 0.3333, 0.2098], ["Ga", 0.3333, 0.6667, 0.2098], ["Ga", 0.3333, 0.1667, 0.2098], ["Ga", 0.5, 0.5, 0.2098], ["Ga", 0.6667, 0.8333, 0.2098], ["Ga", 0.5, 0.0, 0.2098], ["Ga", 0.6667, 0.3333, 0.2098], ["Ga", 0.8333, 0.6667, 0.2098], ["Ga", 0.8333, 0.1667, 0.2098], ["N", 0.1667, 0.6667, 0.2227], ["N", 0.3333, 1.0, 0.2227], ["N", 0.1667, 0.1667, 0.2227], ["N", 0.3333, 0.5, 0.2227], ["N", 0.5, 0.8333, 0.2227], ["N", 0.5, 0.3333, 0.2227], ["N", 0.6667, 0.6667, 0.2227], ["N", 0.8333, 1.0, 0.2227], ["N", 0.6667, 0.1667, 0.2227], ["N", 0.8333, 0.5, 0.2227], ["N", 0.0, 0.8333, 0.2227], ["N", 1.0, 0.3333, 0.2227], ["H", 0.3333, 1.0, 0.2433], ["H", 0.1667, 0.1667, 0.2433], ["H", 0.3333, 0.5, 0.2433], ["H", 0.5, 0.8333, 0.2433], ["H", 0.6667, 0.6667, 0.2433], ["H", 0.6667, 0.1667, 0.2433], ["H", 0.8333, 0.5, 0.2433], ["H", 0.0, 0.8333, 0.2433], ["H", 1.0, 0.3333, 0.2433], ["Zr", 0.2923, 0.4113, 0.7238], ["Zr", 0.8845, 0.2912, 0.9376], ["O", 0.6793, 0.8274, 0.9619], ["O", 0.508, 0.977, 0.6603], ["Zr", 0.2107, 0.4428, 0.8269], ["Zr", 0.5829, 0.9885, 0.7436], ["O", 0.0978, 0.3671, 0.7073], ["O", 0.1628, 0.362, 0.9604], ["Zr", 0.8361, 0.4947, 0.6303], ["Zr", 0.6285, 0.4881, 0.6949], ["O", 0.6359, 0.4789, 0.8488], ["N", 0.6117, 0.8299, 0.7372], ["Zr", 0.1803, 0.6619, 0.6213], ["O", 0.4338, 0.4807, 0.693], ["Ba", 0.587, 0.8928, 0.8205], ["O", 0.1077, 0.0686, 0.8738], ["O", 0.0819, 0.7375, 0.7637], ["Ba", 0.8233, 0.7124, 0.8721], ["Ba", 0.9981, 0.0296, 0.9426], ["O", 0.7349, 0.1288, 0.7715], ["O", 0.1833, 0.8271, 0.6032], ["O", 0.5173, 0.5249, 0.6058], ["O", 0.8392, 0.0638, 0.8262], ["Ba", 0.8246, 0.9501, 0.6951], ["O", 0.6358, 0.4631, 0.7971], ["O", 0.5623, 0.6831, 0.8528], ["Zr", 0.4673, 0.3733, 0.8776], ["O", 0.3741, 0.582, 0.8035], ["N", 0.8646, 0.3663, 0.6598], ["O", 0.4788, 0.5053, 0.9598], ["N", 0.0117, 0.4777, 0.6064], ["Zr", 0.6746, 0.6722, 0.6263], ["O", 0.1285, 0.7833, 0.8863], ["Ba", 0.0128, 0.6792, 0.9392], ["O", 0.0252, 0.6686, 0.6462], ["O", 0.2366, 0.6086, 0.6573], ["Zr", 0.2004, 0.7281, 0.7353], ["O", 0.4408, 0.8516, 0.777], ["O", 0.6741, 0.4174, 0.7296], ["N", 0.3105, 0.3697, 0.9046], ["Zr", 0.6716, 0.6712, 0.9373], ["O", 0.0939, 0.3186, 0.6503], ["Ba", 0.0608, 0.9396, 0.6231], ["O", 0.9808, 0.2062, 0.9104], ["Zr", 0.8647, 0.2265, 0.8033], ["O", 0.4611, 0.1033, 0.9727], ["Zr", 0.4222, 0.6929, 0.8796], ["Zr", 0.6681, 0.1766, 0.6732], ["Ba", 0.4444, 0.7472, 0.6891], ["O", 0.722, 0.249, 0.8297], ["O", 0.7797, 0.6253, 0.9649], ["O", 0.4934, 0.8904, 0.88], ["Zr", 0.315, 0.5101, 0.9368], ["O", 0.1361, 0.9029, 0.9663], ["O", 0.8381, 0.6754, 0.605], ["Ba", 0.1906, 0.749, 0.8086], ["O", 0.4537, 0.4902, 0.7526], ["N", 0.4298, 0.1749, 0.884], ["Zr", 0.244, 0.9943, 0.8728], ["O", 0.3239, 0.6707, 0.9607], ["O", 0.0697, 0.3798, 0.8609], ["O", 0.6923, 0.186, 0.9254], ["N", 0.9919, 0.1727, 0.593], ["O", 0.2402, 0.5931, 0.9043], ["Ba", 0.3356, 0.3547, 0.6377], ["Ba", 0.8788, 0.3602, 0.7381], ["O", 0.3664, 0.7019, 0.6054], ["Zr", 0.0659, 0.473, 0.6779], ["O", 0.627, 0.7816, 0.6537], ["O", 0.6253, 0.5135, 0.9056], ["O", 0.0428, 0.9153, 0.6766], ["Zr", 0.1326, 0.2649, 0.8837], ["O", 0.2818, 0.16, 0.6057], ["Ba", 0.6807, 0.1502, 0.8762], ["O", 0.9463, 0.4587, 0.9066], ["Ba", 0.7942, 0.6612, 0.7582], ["O", 0.3724, 0.9191, 0.7252], ["Ba", 0.4801, 0.2793, 0.7613], ["N", 0.7865, 0.6846, 0.7067], ["O", 0.6992, 0.8462, 0.603], ["Ba", 0.5186, 0.9128, 0.9397], ["N", 0.7348, 0.5711, 0.6561], ["Zr", 0.0797, 0.5698, 0.8771], ["O", 0.7739, 0.0942, 0.6439], ["O", 0.549, 0.0172, 0.601], ["Ba", 0.0747, 0.0789, 0.818], ["Ba", 0.3092, 0.0653, 0.6943], ["O", 0.5075, 0.6856, 0.9166], ["O", 0.2735, 0.2245, 0.7288], ["Zr", 0.9459, 0.7081, 0.6823], ["Zr", 0.9434, 0.2693, 0.626], ["O", 0.887, 0.4297, 0.7922], ["O", 0.9426, 0.573, 0.8463], ["N", 0.6961, 0.1194, 0.7097], ["N", 0.2845, 0.5997, 0.7396], ["Zr", 0.5348, 0.5494, 0.82], ["O", 0.26, 0.6393, 0.8499], ["N", 0.8498, 0.3957, 0.9692], ["O", 0.8522, 0.7961, 0.9186], ["N", 0.0593, 0.6299, 0.704], ["Zr", 0.5969, 0.9284, 0.6284], ["Zr", 0.7737, 0.4422, 0.8225], ["O", 0.8605, 0.1356, 0.9636], ["O", 0.6412, 0.7165, 0.7955], ["O", 0.5518, 0.274, 0.6787], ["O", 0.2342, 0.9673, 0.8343], ["Zr", 0.4619, 0.6779, 0.7637], ["Ba", 0.5501, 0.3045, 0.9393], ["N", 0.3322, 0.3723, 0.8435], ["O", 0.7011, 0.3523, 0.6053], ["N", 0.0733, 0.2985, 0.8008]]}, "structure_after_r2scan": {"lattice_angstrom": [[9.567, 5.524, 0.0], [-9.567, 5.524, 0.0], [0.0, 0.0, 49.513]], "sites_fractional": [["Ga", 0.0008, 0.496, 0.5676], ["Ga", 0.1729, 0.8358, 0.5665], ["Ga", 0.999, 0.0231, 0.5649], ["Ga", 0.1471, 0.3172, 0.5665], ["Ga", 0.3411, 0.6723, 0.5684], ["Ga", 0.3285, 0.1638, 0.5696], ["Ga", 0.4981, 0.4963, 0.5679], ["Ga", 0.6681, 0.8313, 0.5653], ["Ga", 0.5077, 0.0046, 0.5654], ["Ga", 0.6714, 0.3342, 0.5681], ["Ga", 0.8359, 0.6695, 0.5671], ["Ga", 0.8451, 0.1663, 0.5646], ["N", 0.1696, 0.6663, 0.5545], ["N", 0.3382, 0.0035, 0.5543], ["N", 0.1728, 0.1703, 0.5517], ["N", 0.3269, 0.4945, 0.5569], ["N", 0.5024, 0.833, 0.5531], ["N", 0.5001, 0.3302, 0.5557], ["N", 0.6651, 0.662, 0.5539], ["N", 0.8262, 0.9944, 0.5509], ["N", 0.677, 0.1722, 0.5537], ["N", 0.8378, 0.5046, 0.5543], ["N", 0.0032, 0.845, 0.5563], ["N", 0.9998, 0.3381, 0.551], ["Ga", 0.167, 0.6657, 0.5149], ["Ga", 0.334, 0.0013, 0.5148], ["Ga", 0.1684, 0.1676, 0.5134], ["Ga", 0.3318, 0.4989, 0.5156], ["Ga", 0.5, 0.833, 0.5141], ["Ga", 0.4996, 0.3323, 0.5155], ["Ga", 0.6664, 0.6657, 0.5144], ["Ga", 0.8321, 0.9991, 0.5126], ["Ga", 0.6687, 0.1682, 0.5144], ["Ga", 0.8342, 0.5002, 0.5149], ["Ga", 0.0004, 0.8353, 0.5152], ["Ga", 0.0004, 0.3346, 0.5129], ["N", 0.0, 0.5, 0.5013], ["N", 0.1667, 0.8333, 0.5013], ["N", 0.0, 0.0, 0.5013], ["N", 0.1667, 0.3333, 0.5013], ["N", 0.3333, 0.6667, 0.5013], ["N", 0.3333, 0.1667, 0.5013], ["N", 0.5, 0.5, 0.5013], ["N", 0.6667, 0.8333, 0.5013], ["N", 0.5, 0.0, 0.5013], ["N", 0.6667, 0.3333, 0.5013], ["N", 0.8333, 0.6667, 0.5013], ["N", 0.8333, 0.1667, 0.5013], ["Ga", 0.0, 0.5, 0.4618], ["Ga", 0.1667, 0.8333, 0.4618], ["Ga", 0.0, 0.0, 0.4618], ["Ga", 0.1667, 0.3333, 0.4618], ["Ga", 0.3333, 0.6667, 0.4618], ["Ga", 0.3333, 0.1667, 0.4618], ["Ga", 0.5, 0.5, 0.4618], ["Ga", 0.6667, 0.8333, 0.4618], ["Ga", 0.5, 0.0, 0.4618], ["Ga", 0.6667, 0.3333, 0.4618], ["Ga", 0.8333, 0.6667, 0.4618], ["Ga", 0.8333, 0.1667, 0.4618], ["N", 0.1667, 0.6667, 0.4488], ["N", 0.3333, 1.0, 0.4488], ["N", 0.1667, 0.1667, 0.4488], ["N", 0.3333, 0.5, 0.4488], ["N", 0.5, 0.8333, 0.4488], ["N", 0.5, 0.3333, 0.4488], ["N", 0.6667, 0.6667, 0.4488], ["N", 0.8333, 1.0, 0.4488], ["N", 0.6667, 0.1667, 0.4488], ["N", 0.8333, 0.5, 0.4488], ["N", 0.0, 0.8333, 0.4488], ["N", 1.0, 0.3333, 0.4488], ["Ga", 0.1667, 0.6667, 0.4093], ["Ga", 0.3333, 1.0, 0.4093], ["Ga", 0.1667, 0.1667, 0.4093], ["Ga", 0.3333, 0.5, 0.4093], ["Ga", 0.5, 0.8333, 0.4093], ["Ga", 0.5, 0.3333, 0.4093], ["Ga", 0.6667, 0.6667, 0.4093], ["Ga", 0.8333, 1.0, 0.4093], ["Ga", 0.6667, 0.1667, 0.4093], ["Ga", 0.8333, 0.5, 0.4093], ["Ga", 0.0, 0.8333, 0.4093], ["Ga", 1.0, 0.3333, 0.4093], ["N", 0.0, 0.5, 0.3964], ["N", 0.1667, 0.8333, 0.3964], ["N", 0.0, 0.0, 0.3964], ["N", 0.1667, 0.3333, 0.3964], ["N", 0.3333, 0.6667, 0.3964], ["N", 0.3333, 0.1667, 0.3964], ["N", 0.5, 0.5, 0.3964], ["N", 0.6667, 0.8333, 0.3964], ["N", 0.5, 0.0, 0.3964], ["N", 0.6667, 0.3333, 0.3964], ["N", 0.8333, 0.6667, 0.3964], ["N", 0.8333, 0.1667, 0.3964], ["Ga", 0.0, 0.5, 0.3569], ["Ga", 0.1667, 0.8333, 0.3569], ["Ga", 0.0, 0.0, 0.3569], ["Ga", 0.1667, 0.3333, 0.3569], ["Ga", 0.3333, 0.6667, 0.3569], ["Ga", 0.3333, 0.1667, 0.3569], ["Ga", 0.5, 0.5, 0.3569], ["Ga", 0.6667, 0.8333, 0.3569], ["Ga", 0.5, 0.0, 0.3569], ["Ga", 0.6667, 0.3333, 0.3569], ["Ga", 0.8333, 0.6667, 0.3569], ["Ga", 0.8333, 0.1667, 0.3569], ["N", 0.1667, 0.6667, 0.3439], ["N", 0.3333, 1.0, 0.3439], ["N", 0.1667, 0.1667, 0.3439], ["N", 0.3333, 0.5, 0.3439], ["N", 0.5, 0.8333, 0.3439], ["N", 0.5, 0.3333, 0.3439], ["N", 0.6667, 0.6667, 0.3439], ["N", 0.8333, 1.0, 0.3439], ["N", 0.6667, 0.1667, 0.3439], ["N", 0.8333, 0.5, 0.3439], ["N", 0.0, 0.8333, 0.3439], ["N", 1.0, 0.3333, 0.3439], ["H", 0.3333, 1.0, 0.3233], ["H", 0.1667, 0.1667, 0.3233], ["H", 0.3333, 0.5, 0.3233], ["H", 0.5, 0.8333, 0.3233], ["H", 0.6667, 0.6667, 0.3233], ["H", 0.6667, 0.1667, 0.3233], ["H", 0.8333, 0.5, 0.3233], ["H", 0.0, 0.8333, 0.3233], ["H", 1.0, 0.3333, 0.3233], ["Ga", 0.9815, 0.4877, 0.9994], ["Ga", 0.1553, 0.8405, 0.0017], ["Ga", 0.0165, 0.9901, 0.0026], ["Ga", 0.1661, 0.3376, 0.9979], ["Ga", 0.3287, 0.6693, 0.9976], ["Ga", 0.3465, 0.1536, 0.9994], ["Ga", 0.4944, 0.4988, 0.9981], ["Ga", 0.6699, 0.8334, 0.9984], ["Ga", 0.4949, 0.0115, 0.0021], ["Ga", 0.6971, 0.3421, 0.9979], ["Ga", 0.8186, 0.6571, 0.002], ["Ga", 0.8378, 0.1619, 0.9987], ["N", 0.1569, 0.6656, 0.0096], ["N", 0.3235, 0.99, 0.0168], ["N", 0.1787, 0.1711, 0.0104], ["N", 0.3311, 0.5028, 0.012], ["N", 0.5008, 0.84, 0.0103], ["N", 0.5099, 0.3336, 0.0088], ["N", 0.655, 0.6637, 0.0133], ["N", 0.8435, 0.9963, 0.0116], ["N", 0.6734, 0.1668, 0.0129], ["N", 0.8326, 0.505, 0.0167], ["N", 0.9849, 0.8176, 0.0165], ["N", 0.0002, 0.3302, 0.013], ["Ga", 0.1645, 0.6661, 0.051], ["Ga", 0.332, 0.999, 0.0546], ["Ga", 0.1691, 0.1687, 0.0516], ["Ga", 0.3332, 0.5005, 0.0516], ["Ga", 0.5001, 0.834, 0.0512], ["Ga", 0.5029, 0.3345, 0.0508], ["Ga", 0.6651, 0.6664, 0.0523], ["Ga", 0.8344, 0.9994, 0.0517], ["Ga", 0.6687, 0.168, 0.0522], ["Ga", 0.8333, 0.5008, 0.0541], ["Ga", 0.9978, 0.8308, 0.0544], ["Ga", 0.0001, 0.3328, 0.052], ["N", 0.0, 0.5, 0.0654], ["N", 0.1667, 0.8333, 0.0654], ["N", 0.0, 0.0, 0.0654], ["N", 0.1667, 0.3333, 0.0654], ["N", 0.3333, 0.6667, 0.0654], ["N", 0.3333, 0.1667, 0.0654], ["N", 0.5, 0.5, 0.0654], ["N", 0.6667, 0.8333, 0.0654], ["N", 0.5, 0.0, 0.0654], ["N", 0.6667, 0.3333, 0.0654], ["N", 0.8333, 0.6667, 0.0654], ["N", 0.8333, 0.1667, 0.0654], ["Ga", 0.0, 0.5, 0.1049], ["Ga", 0.1667, 0.8333, 0.1049], ["Ga", 0.0, 0.0, 0.1049], ["Ga", 0.1667, 0.3333, 0.1049], ["Ga", 0.3333, 0.6667, 0.1049], ["Ga", 0.3333, 0.1667, 0.1049], ["Ga", 0.5, 0.5, 0.1049], ["Ga", 0.6667, 0.8333, 0.1049], ["Ga", 0.5, 0.0, 0.1049], ["Ga", 0.6667, 0.3333, 0.1049], ["Ga", 0.8333, 0.6667, 0.1049], ["Ga", 0.8333, 0.1667, 0.1049], ["N", 0.1667, 0.6667, 0.1178], ["N", 0.3333, 1.0, 0.1178], ["N", 0.1667, 0.1667, 0.1178], ["N", 0.3333, 0.5, 0.1178], ["N", 0.5, 0.8333, 0.1178], ["N", 0.5, 0.3333, 0.1178], ["N", 0.6667, 0.6667, 0.1178], ["N", 0.8333, 1.0, 0.1178], ["N", 0.6667, 0.1667, 0.1178], ["N", 0.8333, 0.5, 0.1178], ["N", 0.0, 0.8333, 0.1178], ["N", 1.0, 0.3333, 0.1178], ["Ga", 0.1667, 0.6667, 0.1574], ["Ga", 0.3333, 1.0, 0.1574], ["Ga", 0.1667, 0.1667, 0.1574], ["Ga", 0.3333, 0.5, 0.1574], ["Ga", 0.5, 0.8333, 0.1574], ["Ga", 0.5, 0.3333, 0.1574], ["Ga", 0.6667, 0.6667, 0.1574], ["Ga", 0.8333, 1.0, 0.1574], ["Ga", 0.6667, 0.1667, 0.1574], ["Ga", 0.8333, 0.5, 0.1574], ["Ga", 0.0, 0.8333, 0.1574], ["Ga", 1.0, 0.3333, 0.1574], ["N", 0.0, 0.5, 0.1703], ["N", 0.1667, 0.8333, 0.1703], ["N", 0.0, 0.0, 0.1703], ["N", 0.1667, 0.3333, 0.1703], ["N", 0.3333, 0.6667, 0.1703], ["N", 0.3333, 0.1667, 0.1703], ["N", 0.5, 0.5, 0.1703], ["N", 0.6667, 0.8333, 0.1703], ["N", 0.5, 0.0, 0.1703], ["N", 0.6667, 0.3333, 0.1703], ["N", 0.8333, 0.6667, 0.1703], ["N", 0.8333, 0.1667, 0.1703], ["Ga", 0.0, 0.5, 0.2098], ["Ga", 0.1667, 0.8333, 0.2098], ["Ga", 0.0, 0.0, 0.2098], ["Ga", 0.1667, 0.3333, 0.2098], ["Ga", 0.3333, 0.6667, 0.2098], ["Ga", 0.3333, 0.1667, 0.2098], ["Ga", 0.5, 0.5, 0.2098], ["Ga", 0.6667, 0.8333, 0.2098], ["Ga", 0.5, 0.0, 0.2098], ["Ga", 0.6667, 0.3333, 0.2098], ["Ga", 0.8333, 0.6667, 0.2098], ["Ga", 0.8333, 0.1667, 0.2098], ["N", 0.1667, 0.6667, 0.2227], ["N", 0.3333, 1.0, 0.2227], ["N", 0.1667, 0.1667, 0.2227], ["N", 0.3333, 0.5, 0.2227], ["N", 0.5, 0.8333, 0.2227], ["N", 0.5, 0.3333, 0.2227], ["N", 0.6667, 0.6667, 0.2227], ["N", 0.8333, 1.0, 0.2227], ["N", 0.6667, 0.1667, 0.2227], ["N", 0.8333, 0.5, 0.2227], ["N", 0.0, 0.8333, 0.2227], ["N", 1.0, 0.3333, 0.2227], ["H", 0.3333, 1.0, 0.2433], ["H", 0.1667, 0.1667, 0.2433], ["H", 0.3333, 0.5, 0.2433], ["H", 0.5, 0.8333, 0.2433], ["H", 0.6667, 0.6667, 0.2433], ["H", 0.6667, 0.1667, 0.2433], ["H", 0.8333, 0.5, 0.2433], ["H", 0.0, 0.8333, 0.2433], ["H", 1.0, 0.3333, 0.2433], ["Zr", 0.2808, 0.3918, 0.7245], ["Zr", 0.871, 0.3006, 0.9365], ["O", 0.6787, 0.8266, 0.9611], ["O", 0.4912, 0.9576, 0.6592], ["Zr", 0.1936, 0.4398, 0.8274], ["Zr", 0.5671, 0.9703, 0.743], ["O", 0.0857, 0.3452, 0.7077], ["O", 0.1613, 0.3603, 0.9608], ["Zr", 0.8294, 0.4819, 0.6306], ["Zr", 0.6144, 0.4668, 0.6948], ["O", 0.618, 0.4686, 0.8489], ["N", 0.5971, 0.8128, 0.7369], ["Zr", 0.1716, 0.6502, 0.6222], ["O", 0.4201, 0.4568, 0.6932], ["Ba", 0.567, 0.881, 0.8203], ["O", 0.0866, 0.0671, 0.8743], ["O", 0.0684, 0.7231, 0.7634], ["Ba", 0.8077, 0.7023, 0.8721], ["Ba", 0.9696, 0.0292, 0.94], ["O", 0.7147, 0.1112, 0.7714], ["O", 0.175, 0.8156, 0.6034], ["O", 0.5071, 0.5125, 0.6059], ["O", 0.8188, 0.0596, 0.8274], ["Ba", 0.809, 0.9307, 0.695], ["O", 0.6134, 0.4472, 0.798], ["O", 0.5475, 0.671, 0.853], ["Zr", 0.4535, 0.3689, 0.8779], ["O", 0.3596, 0.5715, 0.8036], ["N", 0.8562, 0.349, 0.6591], ["O", 0.4754, 0.502, 0.96], ["N", 0.0095, 0.4673, 0.6063], ["Zr", 0.6667, 0.6597, 0.6262], ["O", 0.1205, 0.7859, 0.8867], ["Ba", 0.0109, 0.6909, 0.9399], ["O", 0.0184, 0.6564, 0.6465], ["O", 0.2247, 0.5854, 0.6572], ["Zr", 0.1866, 0.7094, 0.7352], ["O", 0.4229, 0.8359, 0.776], ["O", 0.6512, 0.3915, 0.7295], ["N", 0.3016, 0.3704, 0.9055], ["Zr", 0.6642, 0.661, 0.9376], ["O", 0.0821, 0.293, 0.6506], ["Ba", 0.0561, 0.9281, 0.6242], ["O", 0.9645, 0.213, 0.9087], ["Zr", 0.8437, 0.2185, 0.8029], ["O", 0.4504, 0.0874, 0.9715], ["Zr", 0.418, 0.6923, 0.88], ["Zr", 0.6546, 0.1554, 0.6718], ["Ba", 0.4331, 0.7302, 0.6889], ["O", 0.7099, 0.2422, 0.8314], ["O", 0.7842, 0.632, 0.9653], ["O", 0.5085, 0.8923, 0.8799], ["Zr", 0.3107, 0.5114, 0.9369], ["O", 0.1107, 0.9364, 0.9723], ["O", 0.834, 0.6689, 0.6051], ["Ba", 0.1745, 0.7481, 0.8086], ["O", 0.4397, 0.4749, 0.7535], ["N", 0.4048, 0.1701, 0.8845], ["Zr", 0.2252, 0.9954, 0.8723], ["O", 0.3214, 0.6751, 0.9605], ["O", 0.0534, 0.381, 0.8613], ["O", 0.6833, 0.195, 0.9226], ["N", 0.9881, 0.1659, 0.5926], ["O", 0.2345, 0.5933, 0.9043], ["Ba", 0.3317, 0.3368, 0.6387], ["Ba", 0.8608, 0.3408, 0.7373], ["O", 0.3674, 0.709, 0.6061], ["Zr", 0.0555, 0.4519, 0.6785], ["O", 0.6165, 0.7662, 0.6533], ["O", 0.6147, 0.5065, 0.9064], ["O", 0.0311, 0.8974, 0.6777], ["Zr", 0.1284, 0.2704, 0.8832], ["O", 0.2725, 0.1487, 0.6049], ["Ba", 0.7325, 0.1438, 0.875], ["O", 0.9437, 0.4747, 0.9076], ["Ba", 0.7761, 0.6377, 0.7585], ["O", 0.3577, 0.8972, 0.7237], ["Ba", 0.464, 0.2599, 0.7632], ["N", 0.7726, 0.664, 0.707], ["O", 0.6898, 0.8339, 0.6026], ["Ba", 0.5293, 0.9209, 0.9388], ["N", 0.7269, 0.5573, 0.6559], ["Zr", 0.0747, 0.5765, 0.8773], ["O", 0.7595, 0.0749, 0.643], ["O", 0.5494, 0.0174, 0.6008], ["Ba", 0.0549, 0.0742, 0.8183], ["Ba", 0.2997, 0.0523, 0.6951], ["O", 0.5022, 0.6818, 0.9169], ["O", 0.2614, 0.2055, 0.7305], ["Zr", 0.933, 0.6904, 0.683], ["Zr", 0.9328, 0.2503, 0.6265], ["O", 0.8532, 0.4131, 0.791], ["O", 0.9322, 0.571, 0.8457], ["N", 0.6805, 0.0987, 0.7088], ["N", 0.2731, 0.5831, 0.7386], ["Zr", 0.5197, 0.5409, 0.8198], ["O", 0.2536, 0.6426, 0.85], ["N", 0.8528, 0.4067, 0.969], ["O", 0.8432, 0.7894, 0.9182], ["N", 0.0442, 0.6065, 0.7041], ["Zr", 0.5751, 0.9061, 0.627], ["Zr", 0.7561, 0.4328, 0.8234], ["O", 0.8363, 0.1364, 0.962], ["O", 0.6308, 0.7064, 0.7964], ["O", 0.5417, 0.2569, 0.677], ["O", 0.2138, 0.9673, 0.8335], ["Zr", 0.4459, 0.6622, 0.7634], ["Ba", 0.5119, 0.2782, 0.937], ["N", 0.3029, 0.36, 0.8457], ["O", 0.6961, 0.3477, 0.6047], ["N", 0.053, 0.2954, 0.8014]]}, "definitions": "The barrier for holes is the channel's valence edge less the insulator's, and that for electrons is the insulator's conduction edge less the channel's. By our own rule, the glass's valence edge passes over one filled level for every 20 anions, which in oxides usually puts it 0.2 to 0.7 eV under the highest, and with nitrogen can put it further. Its conduction edge passes over up to as many empty levels that are spread over fewer than ten atoms.", "run_times": ["r²SCAN and HSE06 on the channel's crystal (4 atoms): 11 s on 16 vCPUs (Intel Xeon).", "melt, quench and vibrations of the glass with PET-MAD, 6 runs (98 atoms): 1,295 to 1,901 s each on 4 vCPUs (AMD EPYC).", "r²SCAN relaxation of the glass in the DFT code, 6 runs (98 atoms): 271 to 665 s each on 16 vCPUs (Intel Xeon).", "levels of the glass in the DFT code, once with HSE06 and twice with dielectric-dependent PBE0, 6 runs (98 atoms): 406 to 745 s each on 16 vCPUs (Intel Xeon).", "melt and quench of the insulator on the channel with PET-MAD, 10 runs (279 atoms): 541 to 3,741 s each on 16 vCPUs (AMD EPYC, Intel Xeon).", "r²SCAN relaxation of the stack in the DFT code, 10 runs (369 atoms): 505 to 1,598 s each on 16 vCPUs (Intel Xeon)."]}